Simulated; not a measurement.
{"series": "H2* → 2 H* on IrAl(110)", "what_changes": "the layer that covers the face", "about": "These values are gathered from the members' own records, and the series may have further members that aren't given here. A pair of members is compared in the methods that have both. The methods disagree on it if two put it in opposite orders, each by more than any stated margin, and it's otherwise too close to tell if one is within that margin. Signs are counted likewise. A percentage is null where the mean size is within the margin. Agreement between methods doesn't show that they're right.", "quantities": [{"quantity": "the top above the free molecule, in eV", "methods_and_checks": ["Plane-wave PAW DFT. rev-vdW-DF2 made the structures and vibrations, from starts that learned potentials proposed, and r²SCAN+rVV10, optB88-vdW and RPBE are single points on those structures. optB88-vdW is close kin to rev-vdW-DF2, so their agreement shows little. RPBE has no dispersion, so it binds large fragments too weakly, to the slab and to each other. A star marks what is adsorbed. Energies are electronic, with no zero-point energy unless they say so. PET-MAD ran with D3 dispersion. A covered cell keeps its whole layer, and no barrier to getting through that is counted. Against 15 barriers of small molecules on Ru, Rh, Ir and NiAl, derived from measurements (three are those of functionals that match molecular beams, one of them RPBE), the mean absolute error was 0.41 eV (46% of the mean size) in rev-vdW-DF2, 0.50 (55%) in r²SCAN+rVV10, 0.35 (39%) in optB88-vdW and 0.16 (18%) in RPBE. On average rev-vdW-DF2 put the 7 from the gas 0.56 eV (77%) too low, the 5 splittings on the surface 0.29 eV (31%) too low and the 3 recombinations 0.28 eV (22%) too high. In rev-vdW-DF2, 29 differences between them of over 0.2 eV (0.87 on average) were 58% off, and 86% had the right sign. So rev-vdW-DF2 missed our pass mark (0.2 eV and 25%, with differences under 50% off and 85% right in sign). RPBE met it. Trends between faces are barely tested. No measured case had a halogen, a precursor or a large ligand, or was on Mo or a silicide. That check is of clean faces. Among spectators only two values were checked, water's binding among O on Ru and CO's barrier to burning among O on Rh (with 0.44 of a layer, against the measured 0.5), and the mean absolute error was 0.18 eV (20% of the mean size) in rev-vdW-DF2, 0.33 (37%) in r²SCAN+rVV10, 0.18 (21%) in optB88-vdW and 0.27 (30%) in RPBE. These are too few for a pass."], "members": [{"member": "none", "note": "The saddle's mode hardly changes the reacting H–H distance, so it's mainly another motion, such as a turn, a slide or an approach to the slab.", "rev-vdW-DF2": 0.06, "r²SCAN+rVV10": -0.01, "optB88-vdW": 0.08, "RPBE": 0.22}, {"member": "N(CH3)2*, 3 in the cell, or 2.9 a nm²", "note": "The saddle's mode hardly changes the reacting H–H distance, so it's mainly another motion, such as a turn, a slide or an approach to the slab.", "rev-vdW-DF2": 0.16, "r²SCAN+rVV10": 0.08, "optB88-vdW": 0.17, "RPBE": 0.33}, {"member": "Al*, 4 in the cell, or 3.9 a nm²", "note": "Its own record lists doubts.", "rev-vdW-DF2": 1.09, "r²SCAN+rVV10": 1.11, "optB88-vdW": 1.12, "RPBE": 1.32}, {"member": "I*, 5 in the cell, or 4.9 a nm²", "note": "Its own record lists doubts.", "rev-vdW-DF2": 1.01, "r²SCAN+rVV10": 0.96, "optB88-vdW": 1.07, "RPBE": 1.33}, {"member": "CH3*, 9 in the cell, or 8.8 a nm²", "note": "Its own record lists doubts.", "rev-vdW-DF2": 1.28, "r²SCAN+rVV10": 1.22, "optB88-vdW": 1.37, "RPBE": 1.7}, {"member": "Cl*, 9 in the cell, or 8.8 a nm²", "note": "Its own record lists doubts.", "rev-vdW-DF2": 1.53, "r²SCAN+rVV10": 1.39, "optB88-vdW": 1.71, "RPBE": 2.02}, {"member": "H*, 12 in the cell, or 11.7 a nm²", "note": "Its own record lists doubts.", "rev-vdW-DF2": 0.94, "r²SCAN+rVV10": 0.87, "optB88-vdW": 1.01, "RPBE": 1.17}], "agreement": {"margin": 0.05, "all methods but RPBE": {"on_each_member's_sign": {"agree": 6, "disagree": 0, "too_close_to_tell": 1}, "on_each_pair's_order": {"agree": 20, "disagree": 0, "too_close_to_tell": 1}}, "all methods": {"on_each_member's_sign": {"agree": 6, "disagree": 0, "too_close_to_tell": 1}, "on_each_pair's_order": {"agree": 20, "disagree": 0, "too_close_to_tell": 1}}, "r²SCAN+rVV10 against rev-vdW-DF2": {"on_each_member's_sign": {"agree": 6, "disagree": 0, "too_close_to_tell": 1}, "on_each_pair's_order": {"agree": 21, "disagree": 0}, "mean_difference": -0.0643, "mean_absolute_difference_as_percent_of_the_mean_size": 8.1, "mean_absolute_difference_in_changes_between_members_as_percent_of_their_mean_size": 8.1}, "optB88-vdW against rev-vdW-DF2": {"on_each_member's_sign": {"agree": 7, "disagree": 0}, "on_each_pair's_order": {"agree": 20, "disagree": 0, "too_close_to_tell": 1}, "mean_difference": 0.0657, "mean_absolute_difference_as_percent_of_the_mean_size": 7.6, "mean_absolute_difference_in_changes_between_members_as_percent_of_their_mean_size": 10.1}, "RPBE against rev-vdW-DF2": {"on_each_member's_sign": {"agree": 7, "disagree": 0}, "on_each_pair's_order": {"agree": 20, "disagree": 0, "too_close_to_tell": 1}, "mean_difference": 0.289, "mean_absolute_difference_as_percent_of_the_mean_size": 33.3, "mean_absolute_difference_in_changes_between_members_as_percent_of_their_mean_size": 23.2}}}]}